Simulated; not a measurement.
{"formula": "AgAu2Sn2", "space_group": "Immm", "property": "Bader charges", "method": {"name": "r²SCAN, with Bader's analysis of the density", "program": "our DFT code", "known_error": "In our tests on over 100 crystals, our DFT code's and VASP's mean charges of an element differed by 0.01 e in the median, and by about 0.3 e at most, in perchlorates, where our DFT code's match a calculation with all the electrons."}, "notes": ["A Bader charge is not an oxidation state: in a salt it's usually smaller, and in an alloy it also counts how the atoms share the space.", "Our own script averages the atoms' charges, and gives any maximum of the density on a bond between two like atoms of a non-metal or metalloid to those atoms.", "Electrons between the atoms, as in an electride, count as an atom's unless the density has a maximum there.", "The values leave out spin–orbit coupling."], "structure": {"cell": {"a": 4.097, "b": 3.989, "c": 13.811}, "sites": [["Ag", "2a", 0, 0, 0], ["Au", "4j", 0.5, 0, 0.3574], ["Sn", "4j", 0.5, 0, 0.1568]], "relaxed_in": "r²SCAN", "starting_structure": "a calculated one from the Alexandria database"}, "values": {"mean_charges_e": {"Ag": 0.03, "Au": -0.72, "Sn": 0.7}, "mean_basin_volumes_Å3": {"Ag": 20.2, "Au": 25.1, "Sn": 21.3}}, "ground_state": {"method": "r²SCAN", "program": "our DFT code", "energy_above_hull_meV_per_atom": 78, "magnetic_order": "none"}, "run_times": {"this_property": ["Our DFT code, r²SCAN single point with Bader charges (5 atoms, 768 k-points): 18 s on 4 vCPUs (Intel Xeon)."]}}